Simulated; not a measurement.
{"material": "amorphous Al₀.₆Hf₀.₄O₁.₇ on SiGe", "family": "amorphous insulators on silicon, germanium and other cubic channels", "design": {"channel": "SiGe", "host": "Al", "guest": "Hf", "share": 0.4, "nitrogen": 0}, "what": "one cell of amorphous Al₀.₆Hf₀.₄O₁.₇", "formula": "Al24Hf16O68", "method": "Quenched from the melt with the learned potential PET-MAD, which also gave the vibrations, and relaxed with its cell in r²SCAN (our DFT code). The gap with vibrations is from one snapshot, so its difference from the gap at rest is noisy. A gap is at Γ. It passes over one filled level for every 20 anions, and up to as many empty ones that are spread over fewer than ten atoms. The optical permittivity is from r²SCAN in VASP.", "check_against_measurements": {"summary": "This method failed its check, against internal photoemission from one group on 12 channels and photoemission from seven groups on silicon. Between channels, a change in the insulator's conduction edge over the channel's valence edge was 0.68 eV off (root mean square), where 0.5 was allowed and predicting no change gives 0.70. A change of insulator was 0.69 eV off for electrons, against 0.64, and 0.87 for holes, against 0.92. Without silica, both were about twice as far off as predicting no change. Against internal photoemission, the conduction edges of insulators other than silica lay 0.5 eV too low on silicon, on average, and 0.5 eV too high on germanium. Barriers for holes were 0.7 eV too high on average, and Al₂O₃'s and HfO₂'s on silicon 0.9 to 2.3 eV too high. Nine of the alloy channels weren't compared, SiGe among them. The channel's gap, which the barrier for electrons subtracts, is unchecked, as are the density, the permittivity and the bonds.", "properties": {}}, "caveats": ["By our own rule, a cell is partly crystallised if its cations' strongest Bragg peak is over half a perfect crystal's. Glassy ones have 0.15 to 0.4 of it, and some lie between.", "The hybrid's gaps of these glasses can miss those of real films by about 2 eV either way. Silica's is 9.9 eV against a measured 8.9 (Afanas'ev and Stesmans, 2000)."], "quench_ps": 14.7, "partly_crystallised": false, "density_g_cm3": 6.014, "optical_permittivity_zz": 3.375, "gap_ev": {"r2scan": 4.835, "hse06": 5.924, "dielectric_dependent_pbe0": 7.135, "dielectric_dependent_pbe0_with_vibrations": 6.744}, "cations": {"Al": {"anions_around": 4.542, "median_bond_angstrom": 1.802}, "Hf": {"anions_around": 6.688, "median_bond_angstrom": 2.127}}, "largest_force_left_ev_angstrom": 0.021, "structure_from_learned_potential": {"lattice_angstrom": [[10.849, 0.0, 0.0], [0.0, 10.849, 0.0], [0.0, 0.0, 10.849]], "sites_fractional": [["Al", 0.5387, 0.4618, 0.0996], ["O", 0.5795, 0.9146, 0.8893], ["O", 0.0894, 0.5808, 0.3862], ["Al", 0.6275, 0.827, 0.0221], ["Hf", 0.3074, 0.0044, 0.9258], ["O", 0.8715, 0.5772, 0.1113], ["O", 0.2, 0.622, 0.9608], ["Hf", 0.2727, 0.2277, 0.4832], ["O", 0.9159, 0.0701, 0.3209], ["O", 0.9957, 0.7555, 0.9497], ["O", 0.3925, 0.9983, 0.095], ["O", 0.4319, 0.6173, 0.8444], ["O", 0.1272, 0.9144, 0.2822], ["O", 0.2997, 0.2254, 0.6718], ["Hf", 0.2176, 0.8834, 0.625], ["Al", 0.4311, 0.6397, 0.5179], ["Hf", 0.7384, 0.0097, 0.2723], ["O", 0.6854, 0.1353, 0.9061], ["Al", 0.6541, 0.2488, 0.7888], ["Al", 0.145, 0.1672, 0.7025], ["O", 0.2071, 0.5893, 0.6973], ["Al", 0.3753, 0.6689, 0.9981], ["Al", 0.8502, 0.5854, 0.569], ["Hf", 0.5456, 0.1221, 0.0851], ["O", 0.5993, 0.5411, 0.2237], ["O", 0.2339, 0.1453, 0.3016], ["O", 0.4307, 0.1557, 0.9275], ["Hf", 0.0568, 0.6156, 0.8153], ["O", 0.8805, 0.3064, 0.012], ["O", 0.8614, 0.6041, 0.8155], ["O", 0.1811, 0.517, 0.2004], ["O", 0.0252, 0.462, 0.9228], ["Al", 0.1371, 0.231, 0.2023], ["Al", 0.423, 0.854, 0.1703], ["O", 0.0939, 0.0126, 0.7047], ["Hf", 0.4661, 0.8022, 0.7721], ["O", 0.054, 0.299, 0.748], ["O", 0.6136, 0.9293, 0.1466], ["O", 0.85, 0.5931, 0.4018], ["Hf", 0.6719, 0.5092, 0.3798], ["Al", 0.3355, 0.5188, 0.7584], ["O", 0.6021, 0.9082, 0.6456], ["Al", 0.0048, 0.9934, 0.2089], ["Al", 0.8222, 0.1572, 0.9976], ["Hf", 0.0568, 0.2701, 0.9348], ["Hf", 0.8828, 0.2521, 0.383], ["O", 0.0011, 0.5462, 0.6264], ["Al", 0.2346, 0.4716, 0.0459], ["O", 0.8138, 0.3923, 0.2873], ["O", 0.8991, 0.3541, 0.5263], ["Hf", 0.1891, 0.7305, 0.3035], ["Al", 0.366, 0.2639, 0.8201], ["Al", 0.2564, 0.9912, 0.3443], ["O", 0.3899, 0.5169, 0.0661], ["Al", 0.0427, 0.362, 0.5952], ["O", 0.7315, 0.1456, 0.4249], ["O", 0.9433, 0.1042, 0.9037], ["O", 0.043, 0.3308, 0.2945], ["O", 0.5041, 0.7409, 0.0768], ["O", 0.4505, 0.168, 0.4728], ["O", 0.7625, 0.7566, 0.9795], ["O", 0.2524, 0.018, 0.5034], ["O", 0.7512, 0.3756, 0.7981], ["O", 0.5497, 0.111, 0.2751], ["O", 0.3419, 0.3455, 0.3453], ["O", 0.0862, 0.7916, 0.742], ["O", 0.3464, 0.8147, 0.9154], ["O", 0.8065, 0.74, 0.6135], ["O", 0.516, 0.3005, 0.1458], ["O", 0.8195, 0.9095, 0.7964], ["Hf", 0.9614, 0.5127, 0.265], ["O", 0.5884, 0.3584, 0.4093], ["O", 0.182, 0.317, 0.0705], ["Hf", 0.8237, 0.4738, 0.9532], ["Hf", 0.5952, 0.0683, 0.5138], ["O", 0.1979, 0.1534, 0.8691], ["O", 0.1844, 0.4209, 0.5139], ["O", 0.3203, 0.6057, 0.4035], ["O", 0.6607, 0.128, 0.6799], ["O", 0.7399, 0.1338, 0.1317], ["O", 0.8763, 0.8968, 0.1622], ["O", 0.4461, 0.5201, 0.6332], ["O", 0.5814, 0.6751, 0.4679], ["O", 0.0477, 0.1246, 0.1207], ["O", 0.3609, 0.8686, 0.3205], ["O", 0.6282, 0.6959, 0.7677], ["Al", 0.8946, 0.7446, 0.085], ["Al", 0.1408, 0.5974, 0.5442], ["O", 0.638, 0.4875, 0.9691], ["O", 0.0463, 0.7198, 0.1733], ["O", 0.6718, 0.9123, 0.4215], ["O", 0.7072, 0.511, 0.5961], ["Al", 0.6713, 0.795, 0.5372], ["O", 0.2886, 0.4023, 0.8629], ["Al", 0.6776, 0.9957, 0.7835], ["Al", 0.4937, 0.2673, 0.3195], ["Hf", 0.6063, 0.5055, 0.749], ["Al", 0.2368, 0.4709, 0.352], ["O", 0.0948, 0.2067, 0.5431], ["O", 0.157, 0.7616, 0.4972], ["O", 0.3493, 0.961, 0.7461], ["O", 0.379, 0.7662, 0.6104], ["Al", 0.7808, 0.7457, 0.7949], ["O", 0.1412, 0.9246, 0.9834], ["O", 0.5158, 0.3321, 0.7783], ["Hf", 0.0051, 0.9326, 0.8465], ["Al", 0.1436, 0.7633, 0.0388], ["O", 0.2831, 0.7559, 0.1336]]}, "structure_after_r2scan": {"lattice_angstrom": [[10.982, 0.203, -0.055], [0.203, 10.805, 0.114], [-0.055, 0.114, 10.69]], "sites_fractional": [["Al", 0.5394, 0.4556, 0.104], ["O", 0.5755, 0.9155, 0.8831], ["O", 0.0833, 0.582, 0.3865], ["Al", 0.6275, 0.8291, 0.022], ["Hf", 0.303, 0.0045, 0.9297], ["O", 0.8723, 0.5779, 0.1161], ["O", 0.2019, 0.6233, 0.958], ["Hf", 0.27, 0.2224, 0.4845], ["O", 0.9343, 0.0771, 0.3048], ["O", 0.9935, 0.7547, 0.9457], ["O", 0.3962, 0.9936, 0.102], ["O", 0.4343, 0.6196, 0.8449], ["O", 0.1339, 0.9164, 0.2722], ["O", 0.2895, 0.2225, 0.6749], ["Hf", 0.2086, 0.8827, 0.6269], ["Al", 0.4297, 0.6461, 0.5145], ["Hf", 0.7591, 0.0151, 0.2664], ["O", 0.6788, 0.1339, 0.9055], ["Al", 0.6531, 0.2481, 0.7824], ["Al", 0.137, 0.1676, 0.7063], ["O", 0.2078, 0.5951, 0.6971], ["Al", 0.3801, 0.6706, 0.0008], ["Al", 0.849, 0.57, 0.5696], ["Hf", 0.5467, 0.1167, 0.0868], ["O", 0.5944, 0.5271, 0.234], ["O", 0.2416, 0.1432, 0.2991], ["O", 0.4242, 0.1524, 0.9287], ["Hf", 0.056, 0.6146, 0.8158], ["O", 0.8793, 0.3084, 0.0143], ["O", 0.8615, 0.6018, 0.8137], ["O", 0.19, 0.5205, 0.202], ["O", 0.0252, 0.4636, 0.9298], ["Al", 0.1459, 0.2355, 0.2019], ["Al", 0.4116, 0.845, 0.1757], ["O", 0.0833, 0.0166, 0.7026], ["Hf", 0.4641, 0.8063, 0.7688], ["O", 0.0497, 0.3024, 0.7508], ["O", 0.6356, 0.9421, 0.1345], ["O", 0.84, 0.5917, 0.3996], ["Hf", 0.6743, 0.4879, 0.3888], ["Al", 0.3376, 0.5248, 0.7589], ["O", 0.6, 0.9097, 0.6343], ["Al", 0.0177, 0.9988, 0.1882], ["Al", 0.8138, 0.1649, 0.9939], ["Hf", 0.0555, 0.2696, 0.9435], ["Hf", 0.9083, 0.2417, 0.4046], ["O", 0.0052, 0.5516, 0.6292], ["Al", 0.2402, 0.4738, 0.0465], ["O", 0.8201, 0.3784, 0.3002], ["O", 0.9005, 0.3815, 0.5281], ["Hf", 0.183, 0.7274, 0.3024], ["Al", 0.3682, 0.2662, 0.817], ["Al", 0.2563, 0.9874, 0.3455], ["O", 0.3937, 0.5172, 0.0668], ["Al", 0.044, 0.3739, 0.5995], ["O", 0.7599, 0.1385, 0.4323], ["O", 0.9349, 0.1039, 0.9061], ["O", 0.0512, 0.3308, 0.2968], ["O", 0.5073, 0.7455, 0.0843], ["O", 0.4429, 0.1573, 0.4756], ["O", 0.7615, 0.7542, 0.98], ["O", 0.2382, 0.0199, 0.5036], ["O", 0.7457, 0.3736, 0.8019], ["O", 0.5639, 0.1077, 0.2891], ["O", 0.3421, 0.343, 0.35], ["O", 0.0806, 0.7938, 0.7399], ["O", 0.3486, 0.8159, 0.917], ["O", 0.8016, 0.7306, 0.6094], ["O", 0.5111, 0.2951, 0.1503], ["O", 0.8149, 0.907, 0.7899], ["Hf", 0.9529, 0.5068, 0.2744], ["O", 0.5918, 0.3368, 0.4217], ["O", 0.1894, 0.321, 0.0694], ["Hf", 0.8223, 0.4782, 0.9567], ["Hf", 0.6053, 0.0715, 0.4976], ["O", 0.1877, 0.1486, 0.8724], ["O", 0.1847, 0.4202, 0.5175], ["O", 0.3128, 0.6046, 0.4102], ["O", 0.6593, 0.1291, 0.6732], ["O", 0.7374, 0.1488, 0.1332], ["O", 0.8877, 0.907, 0.1484], ["O", 0.4457, 0.5242, 0.6325], ["O", 0.5763, 0.6773, 0.4633], ["O", 0.0633, 0.1356, 0.1094], ["O", 0.36, 0.8609, 0.3286], ["O", 0.6266, 0.6958, 0.768], ["Al", 0.8959, 0.7466, 0.0822], ["Al", 0.1411, 0.6014, 0.5436], ["O", 0.6383, 0.4873, 0.9756], ["O", 0.0457, 0.7229, 0.1699], ["O", 0.6853, 0.9118, 0.4115], ["O", 0.7016, 0.5086, 0.5967], ["Al", 0.6707, 0.7921, 0.526], ["O", 0.293, 0.4057, 0.8619], ["Al", 0.6723, 0.9942, 0.7756], ["Al", 0.4913, 0.2628, 0.3242], ["Hf", 0.602, 0.5072, 0.7514], ["Al", 0.2366, 0.4699, 0.3551], ["O", 0.0794, 0.2135, 0.5374], ["O", 0.1509, 0.7657, 0.4941], ["O", 0.3378, 0.9631, 0.7465], ["O", 0.3739, 0.7701, 0.6088], ["Al", 0.7782, 0.7436, 0.7853], ["O", 0.1362, 0.9229, 0.9851], ["O", 0.5135, 0.3311, 0.776], ["Hf", 0.9963, 0.9343, 0.8445], ["Al", 0.1416, 0.761, 0.0362], ["O", 0.2823, 0.7518, 0.1334]]}, "run_times": ["r²SCAN and HSE06 on the channel's crystal in our DFT code (8 atoms): 40 s on 16 vCPUs (AMD EPYC).", "melt, quench and vibrations of the glass with PET-MAD, 6 runs (108 atoms): 1,012 to 2,528 s each on 4 vCPUs (AMD EPYC, Intel Xeon).", "r²SCAN relaxation of the glass in our DFT code, 6 runs (108 atoms): 90 to 277 s each on 16 vCPUs (AMD EPYC, Intel Xeon).", "levels of the glass in our DFT code, once with HSE06 and twice with dielectric-dependent PBE0, 6 runs (108 atoms): 257 to 540 s each on 16 vCPUs (AMD EPYC, Intel Xeon).", "melt and quench of the insulator on the channel with PET-MAD, 10 runs (239 atoms): 541 to 3,159 s each on 16 vCPUs (AMD EPYC, Intel Xeon).", "r²SCAN relaxation of the stack in our DFT code, 10 runs (239 atoms): 146 to 323 s each on 16 vCPUs (AMD EPYC, Intel Xeon)."]}